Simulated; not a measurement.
{"material": "Hf0.5Zr0.5O2 with Ca on 6.25% of the cation sites and Ta on 12.5% of the cation sites, stress-free", "series": ["Hf0.5Zr0.5O2 with 2 X on cation sites and 4 Ta on cation sites, in a cell of 32 formula units, stress-free: the element X changes", "Hf0.5Zr0.5O2 with n Ca on cation sites and 2n Ta on cation sites, in a cell of 32 formula units, stress-free: the number n changes", "Fluorite oxides with 2 Ca on cation sites and 4 Ta on cation sites, in a cell of 32 formula units, stress-free: the host changes"], "method": "Plane-wave PAW DFT in our DFT code, with static nuclei, in a neutral periodic cell of 32 formula units, Hf13Zr13Ta4Ca2O64. Structures were searched with the learned potential PET-MAD, which also proposed the steps, and relaxed on r²SCAN+rVV10's forces at the k-point (¼, ¼, ¼). Values in r²SCAN, PBEsol and LDA are each relaxed again in that functional, on its own lattice, and HSE06's are single points on the r²SCAN+rVV10 structures. Energies, gaps and charges are taken on four k-points that include Γ, after a search for lower electronic states, which also tries spin in the main method, and in the others if the gap is narrow. A gap is between the last filled and the first empty level there, a defect's included. The smooth cutoff is centred at 570 eV, or 510 eV in HSE06. The cell's edges are free and its angles held, but for the monoclinic phase's own. The polar phase's long axis is a, its polar and spacer layers alternate along b, and its polar axis is c. Space groups are those of the pure oxides. Each phase was tested for a plateau by relaxing its atoms further, towards 0.001 eV/Å, and then its cell if they moved, and any fall of over 0.5 meV per formula unit was kept. The cations are in one fixed quasi-random arrangement. Coordinations are Hoppe's effective ones, with their weighted bond lengths. The search for the tetragonal phase leans against forms in which Hf and Zr lose their eighth bond, and of two searches for a sevenfold phase, one that keeps it whole is preferred to one that half collapses. Two cells' levels are lined up by the mean electrostatic potential at their O atoms. There is no vibrational, surface or interface energy.", "known_errors": ["The checks against measurements give mean differences, for r²SCAN+rVV10 unless another method is named. Our marks were set beforehand. A value's is in brackets, and changes between compositions or stresses have to be within 50% of their size, with 80% going the right way.", "The polar phase's lattice constants, against measured ones of HfO2 with Ce, Y or Zr and of ZrO2: 0.6% off on 16 values (mark 1%). This met our marks.", "The HSE06 gap, against a film of Hf0.5Zr0.5O2: 6% too high on 1 value (mark 10%). This met our marks.", "The tetragonal phase's energy over the monoclinic's at 0 K, against the heats of that change in hot HfO2 and ZrO2: 28% too high on 2 values (mark 30%); the change is 98% off. This missed our marks.", "Whether the dopants with which one lab found a high remanent polarisation (Y, La, Sr, Ba, Nd, Sm and Er) favour polar over monoclinic HfO2, at 6.25%, more than those with a low one (Al, Ga, In, Mg, Co and Ni): 42 of 42 pairs go the right way. This met our marks. The order within either group wasn't tested.", "Which way HfO2's phases move with more Y, Sr, Ba, Mg or Ce, against experiment: 5 of 6 go the right way. This met our marks. The wrong one is Mg's.", "Other dopants weren't checked, nor the effects of vacancies or strain.", "VASP's r²SCAN+rVV10 differs by 6% on 23 energies (of 36 meV per formula unit on average).", "In undoped crystals, on 33 energies (of 47 meV per formula unit on average), the differences from the RPA are 6% for r²SCAN+rVV10, 33% for r²SCAN, 13% for PBEsol, 35% for LDA and 50% for HSE06.", "A doped cell's stress-free phases are searched twice, the second time harder. So a lower form may remain.", "Another quasi-random arrangement of the dopants changed 84 energies between phases by 24% on average, and 28 meV per formula unit at most."], "doubts": ["Some of these results are doubtful; see the notes after them."], "energy_over_the_polar_phase_meV_per_formula_unit": {"monoclinic (P2₁/c)": {"r²SCAN+rVV10": -52.2, "r²SCAN": -67.5, "PBEsol": -68.5, "LDA": -57.5, "HSE06": -77.7, "methods_agree_on_the_sign": "yes"}, "antipolar orthorhombic (Pbca)": {"r²SCAN+rVV10": -15.0, "r²SCAN": -10.7, "PBEsol": -12.2, "LDA": -14.6, "HSE06": -7.9, "methods_agree_on_the_sign": "yes"}, "tetragonal (P4₂/nmc)": {"r²SCAN+rVV10": 31.5, "r²SCAN": 23.8, "PBEsol": 30.7, "HSE06": 21.6, "methods_agree_on_the_sign": "yes among these, but there is no value in LDA"}}, "lowest_of_these": {"r²SCAN+rVV10": "monoclinic", "r²SCAN": "monoclinic", "PBEsol": "monoclinic", "LDA": "monoclinic", "HSE06": "monoclinic"}, "r²SCAN+rVV10_over_the_polar_phase_in_two_other_quasi_random_arrangements_searched_once_meV_per_formula_unit": [{"monoclinic": -42.1, "antipolar": -15.0, "tetragonal": 28.3, "Pbcn": 68.1}, {"monoclinic": -27.0, "antipolar": -15.6, "tetragonal": 28.4, "Pbcn": 59.4}], "changes": {"from": "Hf0.5Zr0.5O2, stress-free", "the monoclinic (P2₁/c) phase's energy over the polar phase's, in meV per formula unit": {"r²SCAN+rVV10": -13.3, "r²SCAN": -11.8, "PBEsol": -12.1, "LDA": -13.3, "HSE06": -12.1, "methods_agree_on_the_sign": "yes"}, "the antipolar orthorhombic (Pbca) phase's energy over the polar phase's, in meV per formula unit": {"r²SCAN+rVV10": 1.8, "r²SCAN": 2.3, "PBEsol": 1.8, "LDA": 1.3, "HSE06": 2.6, "methods_agree_on_the_sign": "too close to tell"}, "the tetragonal (P4₂/nmc) phase's energy over the polar phase's, in meV per formula unit": {"r²SCAN+rVV10": -22.4, "r²SCAN": -32.6, "PBEsol": -19.8, "HSE06": -32.6, "methods_agree_on_the_sign": "yes among these, but there is no value in LDA"}, "the polar phase's gap, in eV": {"r²SCAN+rVV10": -0.61, "r²SCAN": -0.58, "PBEsol": -0.54, "LDA": -0.58, "HSE06": -0.66, "methods_agree_on_the_sign": "yes"}, "the polar phase's last filled and first empty levels, in eV": {"HSE06": [0.17, -0.48]}}, "phases": {"polar orthorhombic (Pca2₁)": {"search": "PET-MAD relaxed 51 starts, of which 51 kept this phase, and r²SCAN+rVV10 refined 6.", "r²SCAN+rVV10": {"a_b_c_A": [5.254, 5.033, 5.069], "volume_per_cation_site_A3": 33.51, "by_element": {"Ta": {"coordination": 6.5, "bond_A": 2.043, "bader_charge_e": 3.03}, "Hf": {"coordination": 6.7, "bond_A": 2.129, "bader_charge_e": 2.73}, "Zr": {"coordination": 6.6, "bond_A": 2.14, "bader_charge_e": 2.69}, "Ca": {"coordination": 6.7, "bond_A": 2.29, "bader_charge_e": 1.58}, "O": {"coordination": 3.3, "bond_A": 2.123, "bader_charge_e": -1.34}}, "mean_anion_shifts_from_fluorite_A": {"tetragonal_along_a": 0.355, "polar_along_c": 0.282, "antipolar_along_c": 0.285}, "rms_shift_from_the_pure_phase_A": 0.1}, "r²SCAN": {"a_b_c_A": [5.272, 5.045, 5.086]}, "PBEsol": {"a_b_c_A": [5.246, 5.029, 5.063]}, "LDA": {"a_b_c_A": [5.199, 4.99, 5.019]}, "gap_eV": {"r²SCAN+rVV10": 3.97, "r²SCAN": 4.0, "PBEsol": 3.49, "LDA": 3.47, "HSE06": 5.06}}, "monoclinic (P2₁/c)": {"search": "PET-MAD relaxed 51 starts, of which 51 kept this phase, and r²SCAN+rVV10 refined 2.", "r²SCAN+rVV10": {"a_b_c_A": [5.268, 5.107, 5.203], "angles_deg": [90.0, 90.0, 99.2], "volume_per_cation_site_A3": 34.54, "by_element": {"Ta": {"coordination": 6.3, "bond_A": 2.033, "bader_charge_e": 3.02}, "Hf": {"coordination": 6.7, "bond_A": 2.126, "bader_charge_e": 2.72}, "Zr": {"coordination": 6.7, "bond_A": 2.138, "bader_charge_e": 2.68}, "Ca": {"coordination": 6.8, "bond_A": 2.289, "bader_charge_e": 1.58}, "O": {"coordination": 3.3, "bond_A": 2.123, "bader_charge_e": -1.34}}}, "r²SCAN": {"a_b_c_A": [5.306, 5.132, 5.201], "angles_deg": [90.0, 90.0, 99.4]}, "PBEsol": {"a_b_c_A": [5.276, 5.112, 5.191], "angles_deg": [90.0, 90.0, 99.6]}, "LDA": {"a_b_c_A": [5.221, 5.065, 5.156], "angles_deg": [90.0, 90.0, 99.5]}, "gap_eV": {"r²SCAN+rVV10": 4.06, "r²SCAN": 4.04, "PBEsol": 3.52, "LDA": 3.53, "HSE06": 5.16}, "last_filled_and_first_empty_levels'_shifts_from_the_polar_phase_eV": {"HSE06": [-0.14, -0.04]}}, "antipolar orthorhombic (Pbca)": {"search": "PET-MAD relaxed 51 starts, of which 51 kept this phase, and r²SCAN+rVV10 refined 2.", "r²SCAN+rVV10": {"a_b_c_A": [5.238, 5.008, 5.068], "volume_per_cation_site_A3": 33.24, "by_element": {"Ta": {"coordination": 6.6, "bond_A": 2.045, "bader_charge_e": 3.03}, "Hf": {"coordination": 6.8, "bond_A": 2.133, "bader_charge_e": 2.73}, "Zr": {"coordination": 6.7, "bond_A": 2.143, "bader_charge_e": 2.69}, "Ca": {"coordination": 6.8, "bond_A": 2.296, "bader_charge_e": 1.58}, "O": {"coordination": 3.3, "bond_A": 2.126, "bader_charge_e": -1.34}}}, "r²SCAN": {"a_b_c_A": [5.248, 5.023, 5.083]}, "PBEsol": {"a_b_c_A": [5.232, 5.004, 5.062]}, "LDA": {"a_b_c_A": [5.193, 4.963, 5.017]}, "gap_eV": {"r²SCAN+rVV10": 3.73, "r²SCAN": 3.74, "PBEsol": 3.27, "LDA": 3.24, "HSE06": 4.82}, "last_filled_and_first_empty_levels'_shifts_from_the_polar_phase_eV": {"HSE06": [0.12, -0.13]}}, "tetragonal (P4₂/nmc)": {"search": "PET-MAD relaxed 67 starts, of which 59 kept this phase, and r²SCAN+rVV10 refined 7.", "r²SCAN+rVV10": {"a_b_c_A": [5.275, 5.069, 5.087], "volume_per_cation_site_A3": 34.0, "by_element": {"Ta": {"coordination": 5.5, "bond_A": 1.978, "bader_charge_e": 3.02}, "Hf": {"coordination": 6.3, "bond_A": 2.119, "bader_charge_e": 2.73}, "Zr": {"coordination": 6.3, "bond_A": 2.135, "bader_charge_e": 2.69}, "Ca": {"coordination": 7.6, "bond_A": 2.353, "bader_charge_e": 1.6}, "O": {"coordination": 3.0, "bond_A": 2.11, "bader_charge_e": -1.34}}, "rms_shift_from_the_pure_phase_A": 0.28, "share_of_Hf_and_Zr_with_eight_bonds_of_those_that_vacancies_allow": 0.35}, "r²SCAN": {"a_b_c_A": [5.308, 5.082, 5.102]}, "PBEsol": {"a_b_c_A": [5.266, 5.066, 5.083]}, "gap_eV": {"r²SCAN+rVV10": 4.36, "r²SCAN": 4.39, "PBEsol": 3.86, "HSE06": 5.5}, "last_filled_and_first_empty_levels'_shifts_from_the_polar_phase_eV": {"HSE06": [-0.18, 0.26]}}, "non-polar orthorhombic (Pbcn)": {"search": "PET-MAD relaxed 51 starts, of which 50 kept this phase, and r²SCAN+rVV10 refined 5.", "not_found": "In r²SCAN+rVV10 it relaxed to a structure nearer to the polar phase. It ended 0.09 Å rms from the pure polar phase, with 0 atoms over 0.7 Å from its sites, and 3% of the way to another variant of it. That end lies at +4.6 meV per formula unit from the polar phase."}}, "r²SCAN+rVV10_structure_of_the_polar_phase": {"cell_A": [[10.508, 0.0, 0.0], [0.0, 10.066, 0.0], [0.0, 0.0, 10.137]], "fractional_positions": {"Ta": "0.0174 0.0104 0.0038; 0.5175 0.5096 0.4979; 0.4794 0.7421 0.7511; 0.7309 0.5097 0.2435", "Hf": "0.0174 0.0077 0.4995; 0.9801 0.2412 0.7499; 0.0182 0.5065 0.4989; 0.9850 0.7380 0.2490; 0.2651 0.2399 0.5035; 0.2649 0.7391 0.4968; 0.4828 0.2414 0.7474; 0.5139 0.5099 0.9998; 0.4829 0.7422 0.2520; 0.7338 0.0077 0.7510; 0.7631 0.2411 0.9969; 0.7652 0.2370 0.4978; 0.7659 0.7467 0.0014", "Zr": "0.9875 0.2435 0.2518; 0.0147 0.5076 0.9999; 0.9861 0.7397 0.7470; 0.2384 0.0111 0.2499; 0.2345 0.0087 0.7527; 0.2710 0.2458 0.0059; 0.2312 0.5037 0.7506; 0.2618 0.7386 0.0048; 0.5149 0.0116 0.0007; 0.5134 0.0118 0.4948; 0.7345 0.0074 0.2505; 0.7343 0.5078 0.7495; 0.7676 0.7412 0.4988", "Ca": "0.2368 0.5071 0.2519; 0.4897 0.2443 0.2511", "O": "0.1310 0.1408 0.1222; 0.1172 0.1444 0.3763; 0.1320 0.1451 0.6281; 0.1049 0.1348 0.8768; 0.0551 0.4054 0.1717; 0.1771 0.4044 0.4482; 0.0578 0.4120 0.6855; 0.1783 0.4094 0.9263; 0.1179 0.6554 0.1184; 0.1126 0.6509 0.3808; 0.1359 0.6425 0.6252; 0.1150 0.6462 0.8732; 0.0608 0.9150 0.1759; 0.1826 0.9094 0.4353; 0.0671 0.9091 0.6808; 0.1818 0.9156 0.9398; 0.3759 0.0865 0.1190; 0.3647 0.1059 0.3809; 0.3831 0.1011 0.6275; 0.3686 0.1089 0.8719; 0.3208 0.3361 0.1617; 0.4325 0.3523 0.4550; 0.3121 0.3335 0.6870; 0.4373 0.3460 0.9205; 0.3931 0.6187 0.1177; 0.3814 0.6046 0.3875; 0.3930 0.6065 0.6281; 0.3637 0.6093 0.8713; 0.3103 0.8326 0.1899; 0.4308 0.8415 0.4305; 0.3168 0.8323 0.6851; 0.4326 0.8410 0.9178; 0.6437 0.1350 0.1186; 0.6273 0.1390 0.3816; 0.6316 0.1391 0.6273; 0.6178 0.1484 0.8732; 0.5755 0.4305 0.1778; 0.6793 0.4138 0.4260; 0.5650 0.4130 0.6714; 0.6837 0.4144 0.9292; 0.6413 0.6509 0.1267; 0.6182 0.6370 0.3724; 0.6280 0.6457 0.6234; 0.6073 0.6496 0.8712; 0.5655 0.9069 0.1792; 0.6788 0.9021 0.4284; 0.5627 0.8982 0.6858; 0.6844 0.9094 0.9276; 0.8903 0.1094 0.1194; 0.8695 0.1020 0.3747; 0.8816 0.1044 0.6246; 0.8653 0.1008 0.8770; 0.8067 0.3440 0.1863; 0.9279 0.3394 0.4326; 0.8099 0.3362 0.6812; 0.9273 0.3397 0.9265; 0.8736 0.5978 0.1281; 0.8625 0.6019 0.3704; 0.8830 0.6038 0.6240; 0.8626 0.6154 0.8758; 0.8193 0.8394 0.1786; 0.9323 0.8402 0.4302; 0.8158 0.8399 0.6815; 0.9384 0.8510 0.9368"}}, "notes_on_the_results": {"doubts": ["The cell that is listed as tetragonal is so only on average. It has distorted with the cell's own period, and only 35% of the Hf and Zr that could have eight bonds keep them. An undistorted tetragonal phase would lie higher.", "In LDA, the tetragonal phase distorted past our own limits for counting it as that phase. It ended 0.30 Å rms from the pure tetragonal phase, with 2 atoms over 0.7 Å from its sites, and 41% of the way to the polar phase."]}, "run_times": ["one phase's search with PET-MAD, and its r²SCAN+rVV10 relaxations in our DFT code, 20 runs (96 atoms): 137 to 1,015 s each on 8 vCPUs (AMD EPYC, AMD EPYC 9755, Intel Xeon).", "tighter r²SCAN+rVV10 relaxations of the phases in our DFT code, 14 runs (96 atoms): 62 to 198 s each on 8 vCPUs (AMD EPYC 9755).", "r²SCAN+rVV10 single points in our DFT code, with a search for lower electronic states and Bader charges (96 atoms): 1,745 s on 8 vCPUs (AMD EPYC 9755).", "the phases, bands and saddle relaxed again in r²SCAN, in our DFT code, with steps from PET-MAD (96 atoms): 5,737 s on 8 vCPUs (AMD EPYC 9755).", "tighter r²SCAN relaxations of the phases in our DFT code (96 atoms): 263 s on 8 vCPUs (AMD EPYC 9755).", "r²SCAN single points in our DFT code, with a search for lower electronic states (96 atoms): 719 s on 8 vCPUs (AMD EPYC 9755).", "the phases, bands and saddle relaxed again in PBEsol, in our DFT code, with steps from PET-MAD (96 atoms): 2,043 s on 8 vCPUs (AMD EPYC 9755).", "tighter PBEsol relaxations of the phases in our DFT code (96 atoms): 279 s on 8 vCPUs (AMD EPYC 9755).", "PBEsol single points in our DFT code, with a search for lower electronic states (96 atoms): 172 s on 8 vCPUs (AMD EPYC 9755).", "the phases, bands and saddle relaxed again in LDA, in our DFT code, with steps from PET-MAD (96 atoms): 2,851 s on 8 vCPUs (AMD EPYC 9755).", "tighter LDA relaxations of the phases in our DFT code (96 atoms): 110 s on 8 vCPUs (AMD EPYC 9755).", "LDA single points in our DFT code, with a search for lower electronic states (96 atoms): 212 s on 8 vCPUs (AMD EPYC 9755).", "HSE06 single points in our DFT code, with a search for lower electronic states (96 atoms): 68 s on one H100.", "r²SCAN+rVV10 single points in our DFT code, with a search for lower electronic states, 2 runs (96 atoms): 324 to 349 s each on 8 vCPUs (AMD EPYC 9755)."]}